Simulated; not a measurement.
{"formula": "Hg3GeO4", "space_group": "P1", "property": "spin–orbit splittings at the band edges", "method": {"name": "r²SCAN with spin–orbit coupling", "program": "dft", "known_error": "In our tests on 11 semiconductors with no atom heavier than tellurium, r²SCAN's split-off energies were typically 5% under the measured ones (in Carrier and Wei, arXiv:cond-mat/0403409), while its gaps are usually too narrow, and its spin splittings have had only one test against measurement (Sakano et al., arXiv:1205.3005)."}, "notes": ["The bands, and so the gap, were made self-consistent with spin–orbit coupling, with no atom moved.", "Coordinates of k are in the reciprocal axes of the conventional cell.", "The remaining notes are on the crystal's structure and ground state.", "The gap in r²SCAN+rVV10 is typically 20 to 30% too narrow, by our tests."], "caution": "The crystal's structure or ground state is in some doubt; see the notes after the results.", "values": {"r²SCAN_gap_without_the_coupling_eV": 2.14, "r²SCAN_gap_with_the_coupling_eV": 2.13, "valence_top_at": "near k = (0.08, −0.25, 0.33)", "conduction_bottom_at": "near k = (0.49, 0, 0)", "valence_spin_splitting_meV": 35, "conduction_spin_splitting_meV": 5, "conduction_spin_splitting_coefficient_α_eV_Å": 0.18}, "structure": {"cell": {"a": 5.142, "b": 5.495, "c": 5.703, "alpha": 64.01, "beta": 94.89, "gamma": 74.75}, "sites": [["Hg", "1a", 0, 0, 0], ["Hg", "1a", 0.2012, 0.3683, 0.6852], ["Hg", "1a", 0.6118, 0.5048, 0.0826], ["Ge", "1a", 0.5721, 0.8802, 0.4692], ["O", "1a", 0.4316, 0.2568, 0.3432], ["O", "1a", 0.2929, 0.7569, 0.487], ["O", "1a", 0.7838, 0.7375, 0.7938], ["O", "1a", 0.7697, 0.7782, 0.2715]], "relaxed_in": "r²SCAN+rVV10", "starting_structure": "a calculated one from the Alexandria database"}, "ground_state": {"method": "r²SCAN+rVV10", "program": "dft", "energy_above_hull_meV_per_atom": 55, "magnetic_order": "none"}, "notes_on_the_results": {"notes": ["Without the coupling, neither edge is a threefold level that lies clear of the other bands, so no split-off energy is given.", "Spins at the valence edge: the band's two branches lie 35 meV apart, with their spins roughly along [2 −3 3]. The edge is a valley away from the k-points at which time reversal makes them meet, so it has no linear coefficient. Of such points the band comes nearest to the edge at the zone-boundary point k = (0.5, 0.5, 0), 27 meV lower, near which its branches part by 2αk, with α of 0.09 eV Å roughly along [2 3 1] and under 0.05 across it.", "Spins at the conduction edge: the band's two branches lie 4.6 meV apart. The edge lies 0.014 Å⁻¹ from the zone-boundary point k = (0.5, 0, 0), where time reversal makes them meet, and under 1 meV lower than the band there. Near that point they part by 2αk, with a linear coefficient α of 0.18 eV Å roughly along [3 0 −1], 0.09 roughly along [1 −2 3], and next to nothing at right angles to both. The spins mix Rashba's pattern with a radial one. Their component along any one axis makes up at most 80% of their squared length, with each direction of k weighted by its splitting squared. Rashba's pattern makes up 52% of the spins' squared length, with the same weights.", "The remaining notes are on the crystal's structure and ground state.", "The crystal's relaxation moved far from the starting structure."]}, "run_times": {"this_property": ["r²SCAN single point (8 atoms, 72 k-points): 15 s on 4 vCPUs (Intel Xeon).", "r²SCAN single point (8 atoms, 324 k-points): 20 s on 16 vCPUs (Intel Xeon).", "r²SCAN single point with band energies (8 atoms, 72 k-points, bands at 247 k-points): 29 s on 16 vCPUs (Intel Xeon).", "r²SCAN single point with band energies, 2 runs (8 atoms, 72 k-points): 14 s (bands at 30 k-points) and 29 s (bands at 82 k-points) on 4 vCPUs (Intel Xeon).", "r²SCAN+SOC single point with band energies (8 atoms, 72 k-points, with a search for the band edges over many further k-points): 19 s on 16 vCPUs (AMD EPYC).", "Together these used 22 vCPU-minutes."]}}